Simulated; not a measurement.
{"formula": "ZnGeO3", "space_group": "Pmma", "property": "electric field gradients and quadrupole couplings", "method": {"name": "r²SCAN", "program": "dft", "known_error": "In our tests on 74 crystals, 83 quadrupole couplings of various elements lay typically 10% from the measured ones, and within 25% four times in five, though small ones can be far off."}, "notes": ["The gradients are for atoms at rest. Vzz is the tensor's principal value of largest size. A coupling is the size of eQVzz/h, for the isotope's tabulated quadrupole moment Q (Stone, IAEA, INDC(NDS)-0833, 2021). A site's number counts its element's sites in the structure's order.", "The remaining notes are on the crystal's structure and ground state.", "The gap of an oxide of Zn, Cd, In or tetravalent Sn in r²SCAN is often half the real one."], "caution": "Some of these results are doubtful; see the notes after them.", "structure": {"cell": {"a": 8.324, "b": 2.991, "c": 4.756}, "sites": [["Zn", "2a", 0, 0, 0], ["Ge", "2f", 0.25, 0.5, 0.4477], ["O", "2e", 0.25, 0, 0.6615], ["O", "4j", 0.0823, 0.5, 0.2317]], "relaxed_in": "r²SCAN", "starting_structure": "a calculated one from the Open Quantum Materials Database"}, "values": {"sites": {"Zn": {"Vzz_1e21_V_per_m2": 14.9, "asymmetry": 0.05, "Vzz_axis": "at 89° to its shortest bond (to O)", "isotope": "67Zn", "quadrupole_coupling_size_MHz": 43.9, "highest_NQR_line_MHz": 13.2}, "Ge": {"Vzz_1e21_V_per_m2": -6.2, "asymmetry": 0.34, "isotope": "73Ge", "quadrupole_coupling_size_MHz": 29.4, "highest_NQR_line_MHz": 4.85}, "O1": {"Vzz_1e21_V_per_m2": -10.5, "asymmetry": 0.99, "isotope": "17O", "quadrupole_coupling_size_MHz": 6.49, "highest_NQR_line_MHz": 1.72}, "O2": {"Vzz_1e21_V_per_m2": 9.66, "asymmetry": 0.78, "isotope": "17O", "quadrupole_coupling_size_MHz": 5.98, "highest_NQR_line_MHz": 1.64}}}, "ground_state": {"method": "r²SCAN", "program": "dft", "energy_above_hull_meV_per_atom": 88, "magnetic_order": "none"}, "notes_on_the_results": {"notes": ["Among the atoms of Zn, Vzz lies along 2 different directions.", "Where the asymmetry is near 1, Vzz's sign and axis say little.", "The remaining notes are on the crystal's structure and ground state.", "Another structure of this formula, one from the Materials Project in space group R-3, lies 72 meV per atom below the crystal."]}, "run_times": {"this_property": ["r²SCAN single point with electric field gradients (10 atoms, 324 k-points): 10 s on 4 vCPUs (AMD EPYC)."]}}